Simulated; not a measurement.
{"material": "amorphous SiO₂/largely crystalline HfO₂ with an oxide layer of Cs", "family": "dipole layers between amorphous silica and largely crystalline hafnia", "design": {"dopant": "Cs", "codopant": null, "share": 50}, "added_cations_1e14_per_cm2": {"Cs": 7.26}, "method": "Learned potentials made this structure. NEP89 quenched the two films, and PET-MAD relaxed them, and then, with every mass set to 25 u, melted the middle of the stack at 5000 K, held it at 3200 K for 4.5 ps, cooled it to 1400 K in 9 ps and then to 100 K, and relaxed it. r²SCAN at 500 eV (PAW, Γ point, dipole correction) then relaxed it for up to 12 steps, towards 0.12 eV/Å. Atoms tagged 0 stayed where the potentials put them, and those tagged 2 moved as one body. The undoped stacks' and crystalline oxides' values were calculated beforehand in the DFT code, with the same PAW files. A threshold shift is the vacuum step of a blank, which is the same stack with a layer of HfO₂, less this stack's.", "check_against_measurements": "This method missed its check: for six elements, differences between mean shifts were 0.32 V off, where 0.25 was allowed and predicting no change gives 0.44. That supports a large change's direction, and not its size. The other quantities are unchecked. No measured shift was compared for Cs.", "limits": "There is no silicon channel, gate metal or fixed charge, and the layer was put at the interface by hand. The potentials have no explicit long-range electrostatics. PET-MAD's energies favour large dipoles more than r²SCAN's do, so it probably exaggerates differences between layers. The slab's free faces can set its gap. The melt's height is fixed by an assumed volume for each oxide, which the added thickness mostly repeats.", "note": "This is one small glass. Its step scatters from glass to glass by 0.6 to 1.2 V, depending on the layer, so only the mean of many is a prediction. A state's shares are as the DFT code divides it among the atoms, and another division would give other shares.", "zero_of_the_shifts": "The blank only adds HfO₂ to HfO₂, which should shift nothing, yet its vacuum step lies 0.26 ± 0.05 V from that of the stack with no layer, for an unknown cause. So the zero of these shifts is unsure by about that much, and those from the blank were mostly more negative than the measured ones.", "threshold_shift_of_all_cells_V": {"mean": -2.41, "standard_error": 0.131, "cells": 118, "mean_from_the_stack_with_no_layer": -2.133}, "r2SCAN": {"vacuum_step_hafnia_less_silica_eV": -0.08, "slab_gap_eV": 3.146, "highest_filled_state_shares": {"Si": 0.0, "O": 0.92, "Hf": 0.05, "Cs": 0.03}, "lowest_empty_state_shares": {"Si": 0.05, "O": 0.42, "Hf": 0.01, "Cs": 0.52}, "threshold_shift_V": -1.853, "largest_force_left_eV_per_angstrom": 0.119, "dopants": {"Cs": {"effective_coordination_number": 4.34, "oxygen_bond_angstrom": 2.962, "share_of_its_oxygens_on_Si": 0.38, "share_of_its_oxygens_on_Hf": 0.62}}, "Si_O_Si_bridges": 47, "oxygens_on_one_Si": 2, "O_O_bonds": 0}, "structure_from_the_learned_potentials": {"cell_angstrom": [10.5, 10.5, 31.0], "elements": "Si O O O O Si Si O O O Si O Si O O Si Si O Si Si O O O O O O O Si O O Si O O O O O O O Si O Si Si O O Si O Si O O O O Si O O O O Si O O O Si O O Si O O Si O O Si Si Si O Hf Hf O O O O O O O O Hf O Hf O O O O O Hf O Hf O Hf O O O O O Hf Hf O O Hf Hf O O O O O Hf Hf O O O O Hf Hf O O O O Hf Hf O O O O Hf Hf O O Hf Hf O Hf Hf O O O Hf O O Cs O Cs Cs Cs Cs O O Cs Cs Cs", "tags": "000001011011011100101010101100101100001101100101011011011110000110100100221222121111112221212121122121112212111222111122122112111222222112212211111111111111", "positions_angstrom": [[2.89, 8.423, 6.06], [7.888, 6.806, 6.408], [8.286, 2.009, 7.386], [9.665, 8.575, 5.912], [4.387, 8.602, 5.484], [9.416, 1.661, 12.657], [6.776, 9.222, 8.941], [4.137, 3.325, 10.118], [8.021, 5.54, 13.258], [8.072, 8.752, 8.077], [0.197, 9.65, 12.571], [8.865, 4.362, 11.082], [1.938, 3.24, 7.127], [7.324, 0.019, 9.773], [5.925, 5.345, 11.603], [9.153, 5.715, 10.181], [1.843, 8.073, 8.601], [3.144, 2.26, 6.647], [7.092, 6.28, 12.021], [1.388, 6.0, 6.602], [6.175, 2.069, 10.839], [4.971, 0.527, 5.895], [1.818, 9.246, 12.662], [1.742, 9.541, 5.702], [8.163, 6.778, 10.859], [8.966, 5.626, 8.596], [0.149, 4.981, 12.948], [9.115, 4.474, 12.698], [0.643, 9.047, 8.06], [0.4, 2.81, 6.823], [0.441, 1.13, 10.359], [2.182, 4.626, 6.364], [4.096, 8.239, 11.93], [8.981, 3.024, 13.467], [7.006, 9.18, 5.649], [5.868, 2.868, 6.339], [1.496, 6.551, 8.133], [10.315, 5.756, 6.304], [2.518, 8.11, 11.736], [6.038, 8.316, 10.074], [8.16, 8.385, 6.483], [6.877, 0.658, 11.19], [8.039, 0.911, 12.269], [10.125, 0.452, 6.432], [8.85, 5.644, 6.973], [2.017, 1.614, 10.439], [0.329, 9.528, 6.522], [2.144, 8.243, 10.162], [4.987, 1.571, 8.398], [10.18, 2.18, 11.336], [2.122, 6.609, 12.244], [9.874, 1.693, 7.404], [0.129, 10.173, 10.985], [5.812, 10.182, 11.92], [2.157, 7.042, 5.624], [6.55, 7.725, 12.635], [5.62, 8.592, 11.625], [2.011, 4.169, 11.284], [9.8, 8.551, 13.191], [5.635, 9.435, 7.814], [4.702, 1.822, 6.806], [6.578, 3.609, 8.7], [3.113, 8.473, 7.677], [1.119, 5.465, 11.724], [10.412, 0.626, 13.417], [1.97, 3.516, 8.712], [2.532, 3.138, 10.144], [10.328, 1.296, 8.888], [8.047, 4.34, 6.509], [5.496, 2.68, 9.498], [7.188, 3.207, 7.231], [5.518, 9.542, 6.201], [3.51, 2.138, 23.688], [0.01, 0.668, 25.081], [1.75, 7.692, 19.631], [7.006, 2.138, 23.692], [5.255, 4.625, 25.458], [5.261, 7.066, 25.509], [5.281, 8.808, 21.845], [5.262, 9.875, 25.454], [8.936, 0.755, 21.327], [5.128, 7.21, 18.066], [8.691, 8.752, 21.82], [3.417, 10.034, 21.413], [3.509, 8.948, 19.749], [10.387, 4.691, 21.304], [0.007, 4.666, 23.501], [0.004, 7.389, 23.696], [0.015, 9.917, 23.497], [6.926, 8.894, 19.844], [1.763, 9.872, 25.452], [5.279, 7.438, 19.936], [3.507, 4.666, 23.502], [3.63, 4.705, 21.342], [0.008, 2.14, 23.695], [7.02, 4.898, 21.33], [1.766, 8.689, 21.881], [3.508, 7.387, 23.698], [8.756, 4.625, 25.456], [0.171, 6.355, 20.083], [7.012, 7.385, 23.689], [8.683, 2.238, 19.969], [8.833, 7.48, 20.205], [3.136, 6.307, 20.184], [1.762, 1.814, 25.504], [3.511, 0.668, 25.079], [5.331, 2.295, 19.77], [8.754, 7.07, 25.516], [7.16, 6.35, 19.83], [7.029, 0.9, 19.674], [8.772, 5.953, 21.665], [3.514, 9.912, 23.497], [7.008, 5.919, 25.085], [8.756, 3.255, 23.983], [5.346, 3.481, 21.848], [7.048, 3.507, 19.71], [10.161, 3.576, 19.636], [9.267, 1.078, 18.363], [7.007, 0.67, 25.083], [8.758, 8.505, 23.98], [7.107, 10.098, 16.686], [1.756, 4.622, 25.457], [8.762, 9.878, 25.449], [5.294, 5.978, 21.434], [7.997, 9.968, 18.322], [1.758, 8.503, 23.98], [0.055, 9.002, 19.848], [1.787, 0.692, 21.08], [5.017, 0.78, 21.163], [5.256, 1.818, 25.511], [5.257, 3.258, 23.983], [5.261, 8.503, 23.982], [1.752, 7.064, 25.51], [7.009, 9.915, 23.5], [0.003, 5.918, 25.086], [6.872, 10.171, 21.388], [1.735, 3.961, 21.818], [1.759, 3.256, 23.981], [3.505, 5.917, 25.088], [1.702, 7.452, 17.756], [8.756, 1.818, 25.51], [7.009, 4.663, 23.502], [0.139, 10.126, 21.444], [3.744, 3.543, 19.767], [8.732, 3.421, 21.821], [4.138, 9.633, 16.938], [0.219, 6.038, 10.512], [10.039, 5.477, 17.333], [1.751, 1.87, 18.469], [4.522, 3.717, 13.059], [7.051, 7.46, 15.622], [4.847, 1.811, 17.997], [8.796, 8.116, 18.182], [3.545, 5.158, 17.376], [0.203, 9.202, 15.965], [7.048, 2.31, 16.17]]}, "structure_after_r2SCAN": {"cell_angstrom": [10.5, 10.5, 31.0], "elements": "Si O O O O Si Si O O O Si O Si O O Si Si O Si Si O O O O O O O Si O O Si O O O O O O O Si O Si Si O O Si O Si O O O O Si O O O O Si O O O Si O O Si O O Si O O Si Si Si O Hf Hf O O O O O O O O Hf O Hf O O O O O Hf O Hf O Hf O O O O O Hf Hf O O Hf Hf O O O O O Hf Hf O O O O Hf Hf O O O O Hf Hf O O O O Hf Hf O O Hf Hf O Hf Hf O O O Hf O O Cs O Cs Cs Cs Cs O O Cs Cs Cs", "tags": "000001011011011100101010101100101100001101100101011011011110000110100100221222121111112221212121122121112212111222111122122112111222222112212211111111111111", "positions_angstrom": [[2.89, 8.423, 6.06], [7.888, 6.806, 6.408], [8.286, 2.009, 7.386], [9.665, 8.575, 5.912], [4.387, 8.602, 5.484], [9.434, 1.597, 12.647], [6.776, 9.222, 8.941], [4.157, 3.342, 10.112], [8.071, 5.49, 13.242], [8.072, 8.752, 8.077], [0.224, 9.568, 12.475], [8.909, 4.319, 11.046], [1.938, 3.24, 7.127], [7.309, 0.028, 9.752], [5.932, 5.345, 11.658], [9.178, 5.696, 10.18], [1.843, 8.073, 8.601], [3.144, 2.26, 6.647], [7.124, 6.26, 12.059], [1.388, 6.0, 6.602], [6.17, 2.056, 10.836], [4.971, 0.527, 5.895], [1.852, 9.236, 12.621], [1.742, 9.541, 5.702], [8.173, 6.733, 10.865], [8.966, 5.626, 8.596], [0.181, 4.959, 12.929], [9.16, 4.431, 12.66], [0.643, 9.047, 8.06], [0.4, 2.81, 6.823], [0.484, 1.11, 10.338], [2.182, 4.626, 6.364], [4.13, 8.207, 11.931], [9.04, 2.983, 13.419], [7.006, 9.18, 5.649], [5.868, 2.868, 6.339], [1.496, 6.551, 8.133], [10.315, 5.756, 6.304], [2.554, 8.086, 11.725], [6.058, 8.306, 10.071], [8.16, 8.385, 6.483], [6.874, 0.644, 11.177], [8.051, 0.877, 12.234], [10.125, 0.452, 6.432], [8.85, 5.644, 6.973], [2.058, 1.604, 10.407], [0.329, 9.528, 6.522], [2.18, 8.215, 10.151], [4.987, 1.571, 8.398], [10.233, 2.127, 11.349], [2.149, 6.594, 12.239], [9.874, 1.693, 7.404], [0.196, 10.138, 10.906], [5.822, 10.164, 11.921], [2.157, 7.042, 5.624], [6.606, 7.726, 12.636], [5.653, 8.564, 11.628], [2.042, 4.153, 11.286], [9.838, 8.388, 12.914], [5.635, 9.435, 7.814], [4.702, 1.822, 6.806], [6.578, 3.609, 8.7], [3.113, 8.473, 7.677], [1.149, 5.449, 11.714], [10.392, 0.496, 13.36], [1.97, 3.516, 8.712], [2.555, 3.139, 10.14], [10.328, 1.296, 8.888], [8.047, 4.34, 6.509], [5.5, 2.68, 9.499], [7.188, 3.207, 7.231], [5.518, 9.542, 6.201], [4.622, 3.478, 23.303], [1.121, 2.007, 24.696], [2.878, 9.029, 19.276], [8.117, 3.477, 23.308], [6.366, 5.965, 25.073], [6.372, 8.406, 25.124], [6.385, 10.138, 21.456], [6.373, 11.214, 25.069], [10.066, 2.089, 20.933], [6.24, 8.522, 17.704], [9.804, 10.09, 21.422], [4.522, 11.368, 21.033], [4.624, 10.296, 19.362], [11.496, 6.029, 20.917], [1.118, 6.005, 23.116], [1.116, 8.729, 23.311], [1.126, 11.256, 23.112], [8.015, 10.234, 19.456], [2.874, 11.212, 25.067], [6.381, 8.763, 19.579], [4.618, 6.006, 23.117], [4.738, 6.06, 20.965], [1.119, 3.48, 23.31], [8.136, 6.235, 20.945], [2.882, 10.018, 21.486], [4.619, 8.726, 23.313], [9.867, 5.965, 25.072], [1.3, 7.691, 19.709], [8.123, 8.725, 23.305], [9.786, 3.576, 19.6], [9.948, 8.816, 19.822], [4.275, 7.665, 19.817], [2.873, 3.153, 25.119], [4.622, 2.007, 24.694], [6.418, 3.645, 19.446], [9.865, 8.409, 25.131], [8.278, 7.684, 19.453], [8.128, 2.255, 19.306], [9.889, 7.299, 21.275], [4.625, 11.251, 23.112], [8.12, 7.259, 24.7], [9.868, 4.595, 23.598], [6.45, 4.815, 21.453], [8.144, 4.844, 19.319], [11.248, 4.931, 19.237], [10.357, 2.414, 17.97], [8.118, 2.01, 24.699], [9.869, 9.845, 23.596], [8.196, 11.482, 16.282], [2.867, 5.961, 25.072], [9.873, 11.218, 25.064], [6.418, 7.316, 21.074], [9.054, 11.32, 17.926], [2.868, 9.842, 23.596], [1.189, 10.328, 19.455], [2.893, 2.018, 20.678], [6.114, 2.11, 20.8], [6.367, 3.158, 25.126], [6.368, 4.597, 23.598], [6.372, 9.843, 23.597], [2.863, 8.404, 25.125], [8.12, 11.255, 23.115], [1.114, 7.257, 24.701], [7.973, 11.498, 21.006], [2.843, 5.308, 21.412], [2.87, 4.595, 23.596], [4.616, 7.257, 24.703], [2.83, 8.789, 17.392], [9.867, 3.158, 25.125], [8.12, 6.003, 23.117], [1.251, 11.45, 21.058], [4.861, 4.932, 19.374], [9.84, 4.759, 21.426], [5.308, 10.963, 16.6], [0.251, 6.005, 10.492], [11.141, 6.873, 16.932], [2.873, 3.284, 18.13], [4.676, 3.634, 13.166], [8.113, 8.704, 15.241], [5.9, 3.135, 17.671], [9.892, 9.484, 17.779], [4.663, 6.538, 16.928], [1.416, 10.736, 15.998], [8.116, 3.882, 16.163]]}, "run_times": ["melt and quench of 2 cells with the learned potential PET-MAD, 64 runs (156 atoms): 2,062 to 5,764 s each on 4 vCPUs (AMD EPYC, Intel Xeon).", "r²SCAN relaxation, 125 runs (156 atoms): 145 to 1,074 s each on 16 vCPUs (AMD EPYC, Intel Xeon).", "HSE06 single point, 4 runs (156 atoms): 440 to 993 s each on 16 vCPUs (AMD EPYC, Intel Xeon)."]}